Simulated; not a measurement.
{"property": "binding energies and charge levels of a defect pair", "host": "wurtzite ZnO", "formula": "ZnO", "space_group": "P6_3mc", "defect": "Li on a site of Zn next to Sn on a site of Zn", "symbol": "Li_Zn–Sn_Zn", "method": "The defects' values and the gaps are calculated by DFT, and not measured. The main ones are the hybrid HSE06's, with PBE0's and r²SCAN's beside them where those were obtained. The program is the DFT code, a plane-wave PAW code, at 420 eV, with one mean-value k-point in each supercell. In every functional the cell is held at r²SCAN's lattice, and the host's sites and the distances between them are r²SCAN's. At each charge r²SCAN relaxed many starts in the small cell (sites, bonds made or broken, spins and random moves), and the best of those in the main cell. HSE06 then relaxed the best few at the charges that might be stable, with further starts where a carrier might settle on one atom. PBE0, whose gap is wider, relaxed HSE06's lowest states again. Charged cells have Kumagai and Oba's correction (Phys. Rev. B 89, 195205), by our own code, with the static permittivity. Band edges are the perfect crystal's in the same functional, a hybrid's from a coarse mesh plus r²SCAN's change to a fine one, and they aren't shifted to the measured gap. As a check of the size, r²SCAN's lowest structures were relaxed again in the large cell. There is no spin–orbit coupling, dispersion term or vibrational energy. Each run's spin is collinear and fixed. Open shells with no net spin were tried only on dangling bonds in a covalent crystal, or where some moments had turned over by themselves. Holes on separate anions were mostly tried only with parallel spins, so their net spin is undecided.", "known_error": "Against 60 measured levels of pairs, most of them in Si and none a deep one in an oxide, this method's HSE06 missed by 0.09 eV on average and by at most 0.42, so close levels or spins may be in the wrong order, and 14 of the 60 came out metastable or at or beyond a band's edge. Against 18 measured binding energies HSE06 missed by 0.21 eV on average and by at most 0.74, nearly always binding too strongly. Other functionals' values weren't checked against measurements. Levels in wide-gap oxides and nitrides are probably less sure, since they move with the share of exact exchange. The large cell moved about 95% of r²SCAN's levels and bindings by 0.09 eV or less, though it tends to move a layered host's further. Searching 61 defects again, with three times the random moves, found a lower state in HSE06 for 5 of them, by 0.2 to 0.5 eV, and at 7 of 183 stable charges.", "definitions": "The two parts are nearest neighbours of their kinds of site, and an interstitial lies beside its partner or on an atom beside it. A binding energy is the separate parts' energy less the pair's, so it's positive where they attract. At a fixed charge the parts share it in the cheapest way that their counted states allow, which may leave a hole (h⁺) or an electron (e⁻) to the crystal. At a given Fermi level each has its own stable charge, and electrons come and go at that level. A neutral defect is the lowest of its neutral state and its charged ones with their carriers given to the crystal, at the band's edge or self-trapped. Each charge has the lowest sites, shape and spin that were found for it, so a level may join states on unlike sites. Levels are thermodynamic. Stable charges, structures and unlabelled values are HSE06's. A level at or just beyond an edge is of a localised state, and may lie inside the real gap, above all where HSE06's is too narrow. Another functional's values are for the same charges, from its own valence band, and may lie outside its own gap. They're left out where no such state was obtained in it, or its lowest isn't counted. A state isn't counted if a carrier has over 30% of its weight spread on the far half of the atoms, so shallow, hydrogen-like levels are missing, and such a donor or acceptor shows as charged across the gap. Nor is one in which the host breaks down at an extreme charge, by joining its anions with more holes than the parts bring or by further atoms leaving their sites, though most that have a milder charge's shape do count, as do most pairs with v_O at +2. Such states weren't searched in full. A state's energy is its cell's less the perfect cell's, with its electrons exchanged at the valence band's top and no reservoir for its atoms. Its nearest atoms are in Å from its middle. An atom's moment is the spin in its share of the cell, which can be a neighbour's dangling bond's. A small v is a vacancy.", "notes_with_values_in_HSE06_unless_they_name_another_method": ["Some of these results are doubtful; see the notes after them."], "band_gap_eV": {"HSE06": 2.53, "PBE0": 3.21, "r2SCAN": 1.24}, "binding_energies": {"at_fixed_charge": [{"reaction": "Li_Zn(-1) + Sn_Zn(+2) → Li_Zn–Sn_Zn(+1)", "binding_eV": {"HSE06": 1.11, "PBE0": 1.11, "r2SCAN": 1.04, "r2SCAN_in_the_large_cell": 1.02}}], "by_fermi_level_in_HSE06": [{"fermi_level": "the valence band's top", "reaction": "Li_Zn(0) + Sn_Zn(+2) + e⁻ → Li_Zn–Sn_Zn(+1)", "binding_eV": {"HSE06": 0.97}}, {"fermi_level": "mid-gap", "reaction": "Li_Zn(-1) + Sn_Zn(+2) → Li_Zn–Sn_Zn(+1)", "binding_eV": {"HSE06": 1.11}}, {"fermi_level": "the conduction band's bottom", "reaction": "Li_Zn(-1) + Sn_Zn(+1) → Li_Zn–Sn_Zn(+1) + e⁻", "binding_eV": {"HSE06": 0.89}}], "between_neutral_defects_in_HSE06": {"binding_eV": {"HSE06": 3.29}, "with_their_carriers_in_the_crystal": ["Li_Zn–Sn_Zn(+1)", "Sn_Zn(+1)"]}, "further_apart_in_r2SCAN": {"charge": 1, "about": "Some pairings beyond nearest neighbours, on the nearest pair's kinds of site, each relaxed once at its spin, with no search. A negative energy means that it's bound more strongly.", "pairings": [{"sites_apart_Å": 4.56, "energy_above_the_nearest_pair_eV": {"r2SCAN": 0.31}}, {"sites_apart_Å": 4.56, "energy_above_the_nearest_pair_eV": {"r2SCAN": 0.32}}, {"sites_apart_Å": 4.56, "energy_above_the_nearest_pair_eV": {"r2SCAN": 0.34}}]}}, "stable_charges_in_HSE06": [1], "charge_transition_levels": [], "levels_at_or_just_beyond_an_edge_in_HSE06": [{"transition": "(+1/0)", "above_valence_band_eV": {"HSE06": 2.78}, "below_conduction_band_in_HSE06_eV": -0.25}], "parts_alone": {"Li_Zn": {"stable_charges_in_HSE06": [0, -1], "charge_transition_levels": [{"transition": "(0/-1)", "above_valence_band_eV": {"HSE06": 0.13, "PBE0": 0.5}, "below_conduction_band_in_HSE06_eV": 2.4}]}, "Sn_Zn": {"stable_charges_in_HSE06": [2, 1], "charge_transition_levels": [{"transition": "(+2/+1)", "above_valence_band_eV": {"HSE06": 2.31, "PBE0": 2.7, "r2SCAN": 1.24, "r2SCAN_in_the_large_cell": 1.18}, "below_conduction_band_in_HSE06_eV": 0.22}], "levels_at_or_just_beyond_an_edge_in_HSE06": [{"transition": "(+1/0)", "above_valence_band_eV": {"HSE06": 2.59, "PBE0": 2.96, "r2SCAN": 1.53, "r2SCAN_in_the_large_cell": 1.42}, "below_conduction_band_in_HSE06_eV": -0.06, "below_conduction_band_in_PBE0_eV": 0.25}]}}, "states": [{"method": "HSE06", "charge": 1, "stable_for_fermi_levels_eV": [0.0, 2.53], "net_spin_μB": 0, "structure": "One Li lies on a 4-fold site of Zn, with 4 O at 1.90 to 2.10 Å. One Sn lies 0.36 Å from a 4-fold site of Zn, with 5 O at 1.96 to 2.13 Å. Those two atoms are 2.98 Å apart. Of the host's other atoms, these have drawn apart: Zn–O from 1.98 to 3.04 Å.", "energy_eV": {"HSE06": 402.892}, "of_which_Kumagai_Oba_correction_eV": 0.171, "nearest_atoms": ["Li -0.84 0.49 -1.13", "Sn 0.84 -0.49 1.13", "O -0.75 2.29 -1.72", "O -2.36 -0.50 -1.72", "O -0.84 0.49 0.97", "O 2.57 0.49 0.93", "O 0.86 -2.47 0.93", "O 0.88 -0.51 -1.00", "O 0.88 -0.51 3.21"], "next_state_found": {"method": "HSE06", "higher_by_eV": {"HSE06": 0.06}, "net_spin_μB": 0, "structure": "One Li lies on a 4-fold site of Zn, with 4 O at 1.92 to 2.12 Å. One Sn lies on a 4-fold site of Zn, with 4 O at 1.94 to 1.97 Å. Those two atoms are 3.30 Å apart."}}, {"method": "HSE06", "charge": 0, "stable_for_fermi_levels_eV": null, "net_spin_μB": 1, "structure": "One Li lies on a 4-fold site of Zn, with 4 O at 1.92 to 2.07 Å. One Sn lies on a 4-fold site of Zn, with 4 O at 1.97 to 2.03 Å. Those two atoms are 3.22 Å apart. Its largest moments, in μB, are 0.13 on Sn.", "energy_eV": {"HSE06": 405.674}, "of_which_Kumagai_Oba_correction_eV": 0}, {"method": "HSE06", "charge": -1, "stable_for_fermi_levels_eV": null, "net_spin_μB": 0, "structure": "One Li lies on a 4-fold site of Zn, with 4 O at 1.95 to 2.05 Å. One Sn lies on a 4-fold site of Zn, with 4 O at 2.05 to 2.18 Å. Those two atoms are 3.33 Å apart.", "energy_eV": {"HSE06": 408.729}, "of_which_Kumagai_Oba_correction_eV": 0.134}], "search": {"charges_tried": [-1, 0, 1, 2], "r2SCAN_relaxations_in_the_small_cell": 190, "r2SCAN_relaxations_in_the_main_cell": 14, "HSE06_relaxations": 11}, "host_crystal": {"lattice": "relaxed in r²SCAN", "primitive_cell_Å": ["3.2351 0.0000 0.0000", "-1.6176 2.8017 0.0000", "0.0000 0.0000 5.2112"], "atoms_Å": ["Zn 0.0000 1.8678 5.2096", "Zn 1.6176 0.9339 2.6040", "O 0.0000 1.8678 1.9767", "O 1.6176 0.9339 4.5823"], "static_permittivity_in_r2SCAN_xx_yy_zz": [8.8, 8.8, 9.7], "supercells": {"small": {"atoms": 72, "nearest_image_Å": 10}, "main": {"atoms": 140, "nearest_image_Å": 12.4, "matrix": [[2, 4, -1], [1, -3, -1], [-4, -3, -1]], "k_point": [0.23, -0.23, 0.25]}, "large": {"atoms": 280, "nearest_image_Å": 16}}}, "notes_on_the_results": {"notes_with_values_in_HSE06_unless_they_name_another_method": ["Li_Zn(0) has a state whose carrier is too diffuse for this cell (36% of it is on the far half of the atoms), which isn't counted. As the cell gives it, it would be stable by up to 0.06 eV, so a level near that band may be missing.", "HSE06 probably holds Li_Zn's hole far too weakly. Published DFT with a correction for holes (Lany and Zunger, 2009, arXiv:0905.0018) finds a deep acceptor, with the hole on one O and (0/-1) at 0.86 eV above the valence band. If so, whatever rests on neutral Li_Zn, or on a Fermi level at that band, is off by as much as the levels differ."]}, "run_times": ["search of many r²SCAN relaxations, four at a time, in the small cell, 7 runs (72 atoms): 546 to 1,178 s each on 16 vCPUs (AMD EPYC).", "r²SCAN relaxation, in the main cell, 19 runs: 40 to 165 s each on 8 vCPUs (AMD EPYC).", "HSE06 band edges, in the primitive cell (4 atoms): 8 s on 32 vCPUs (AMD EPYC).", "r²SCAN band edges, in the primitive cell, 2 runs (4 atoms): 5 to 10 s each on 32 vCPUs (AMD EPYC).", "HSE06 relaxation, in the main cell, 12 runs: 5 to 32 s each on one H100.", "r²SCAN relaxation, in the large cell: 57 s on 32 vCPUs (AMD EPYC).", "r²SCAN relaxation, in the large cell: 5 s on one H100.", "PBE0 relaxation, in the main cell, 2 runs: 5 to 6 s each on one H100.", "PBE0 band edges, in the primitive cell (4 atoms): 7 s on 32 vCPUs (AMD EPYC)."]}